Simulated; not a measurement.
{"material": "amorphous Si at 2.332 g/cm³", "nominal_atomic_percent": {"Si": 100.0}, "how_its_cells_were_made": "Learned potentials (NEPs) cooled 6 melts of about 100 atoms (starting temperature 1800 to 2000 K) at 1.6 to 1.7 K/ps, at the stated density. Of several coolings of each, the amorphous one of lowest energy was annealed by the learned potential PET-MAD. The amorphous ones were 6 from NEP89. VASP, in r²SCAN+rVV10 without spin, then relaxed each glass's atoms at 0 K. Springs hindered gas molecules from forming while it was hot. The density is an input. So fast a quench leaves far more dangling bonds than a real film has, and the composition may really crystallise or unmix.", "cell": "Number 2 of 6. One cell's values scatter about the glass's.", "atoms_in_the_cell": {"Si": 100}, "structure": {"method": "A learned potential's quench, last relaxed in r²SCAN+rVV10 by our DFT code.", "cubic_cell_side_angstrom": 12.599, "positions_angstrom": {"Si": [[12.16, 10.72, 6.54], [2.46, 1.14, 10.41], [10.56, 9.5, 0.99], [3.73, 6.61, 11.15], [0.75, 4.56, 11.78], [6.82, 2.38, 1.02], [2.53, 4.41, 2.53], [10.08, 6.3, 7.68], [12.33, 8.61, 12.29], [0.1, 0.07, 5.35], [3.18, 0.09, 1.4], [8.84, 3.7, 0.8], [9.65, 8.2, 6.38], [7.53, 11.25, 10.67], [4.95, 12.02, 2.88], [11.13, 1.77, 5.21], [8.76, 7.69, 10.87], [7.61, 5.73, 10.51], [3.28, 3.16, 9.4], [5.04, 10.55, 6.71], [1.4, 2.22, 8.43], [1.79, 3.78, 4.65], [8.92, 11.01, 4.41], [3.88, 8.51, 9.79], [8.72, 8.06, 0.59], [12.13, 3.92, 5.2], [0.29, 7.38, 3.73], [1.94, 8.83, 4.65], [4.1, 10.48, 11.2], [11.91, 3.25, 8.78], [2.52, 1.59, 4.51], [2.26, 5.12, 10.09], [1.94, 0.79, 6.62], [5.45, 3.03, 11.84], [8.83, 5.81, 4.01], [11.22, 5.68, 3.98], [8.11, 3.54, 4.26], [1.77, 8.19, 8.61], [1.59, 9.43, 0.84], [9.45, 12.4, 11.49], [7.33, 9.48, 3.73], [7.64, 9.26, 9.47], [0.59, 0.17, 11.5], [4.81, 4.87, 3.14], [3.85, 12.09, 9.55], [8.56, 11.73, 6.58], [3.02, 11.45, 7.42], [10.4, 1.52, 8.89], [12.39, 8.61, 9.9], [10.77, 9.69, 5.0], [6.3, 6.92, 6.74], [11.28, 5.02, 1.76], [4.52, 3.34, 7.43], [9.2, 4.1, 11.18], [5.64, 5.38, 11.81], [5.23, 10.18, 4.41], [6.78, 0.03, 1.5], [7.71, 2.53, 6.31], [11.74, 9.24, 2.98], [11.34, 10.41, 8.75], [1.61, 9.68, 6.81], [3.05, 4.89, 6.33], [11.33, 12.3, 10.08], [6.19, 10.96, 12.51], [2.24, 11.29, 12.36], [5.64, 8.72, 8.17], [10.8, 6.89, 9.85], [3.04, 7.65, 0.59], [6.1, 3.0, 3.15], [4.1, 8.17, 4.04], [4.66, 6.17, 5.19], [11.38, 4.66, 10.58], [10.88, 2.75, 1.52], [9.71, 2.01, 3.39], [6.12, 0.07, 9.44], [8.84, 1.91, 10.56], [9.56, 1.2, 6.8], [6.43, 12.26, 7.22], [12.47, 1.02, 1.06], [1.24, 0.16, 2.96], [5.58, 1.55, 6.24], [8.89, 12.51, 2.62], [6.84, 9.23, 1.38], [7.76, 5.7, 8.16], [9.22, 9.9, 7.92], [12.58, 6.36, 0.39], [4.94, 7.97, 1.83], [10.44, 11.9, 0.96], [6.64, 2.24, 9.95], [4.79, 1.36, 4.11], [6.76, 3.66, 8.07], [1.62, 3.02, 0.8], [1.18, 10.35, 2.99], [1.56, 5.91, 7.96], [3.46, 1.92, 12.47], [8.4, 5.94, 1.73], [1.61, 6.45, 2.04], [7.82, 7.62, 5.11], [6.02, 5.95, 1.48], [12.01, 4.98, 7.25]]}}, "density": {"method": "It's an input.", "g_per_cm3": 2.33}, "pressure": {"method": "The static pressure at that density, in r²SCAN+rVV10 by our DFT code.", "known_error": "It was within 1.5 GPa of VASP's in 19 films. It depends on the quench, and isn't a prediction of a deposited film's stress.", "gpa": 1.1}, "thermal_conductivity": {"method": "Calculated by the harmonic theory of Allen and Feldman, in r²SCAN+rVV10 without spin, by our plane-wave PAW DFT code. That relaxed the cell's atoms again at its volume, to 0.003 eV/Å, and found its force constants by perturbation theory, at 500 eV and the k-point (¼, ¼, ¼). They were interpolated to 4×4×4 wavevectors. The long-ranged forces of the Born charges are left out in this cell, where the filled and empty levels at that k-point, which may be a defect's, lie within 0.5 eV, and the levels there are smeared by 0.05 eV. A mode's diffusivity sums its couplings to the others by the heat flux, and we gave that sum's delta function a Gaussian's standard deviation of 1.1 meV, which is four spacings of the lower half of the modes. The modes have Bose–Einstein statistics, and the structure is frozen at every temperature. Anharmonicity, the long free paths of sound waves, any electrons' heat and a film's interfaces are left out.", "known_error": "It failed its check, and can read far too low. For 17 films of silicon nitride, silicon and carbon at room temperature, it gave a median 0.7 of the measured value, and 0.4 to 1.0 for eight in ten. It told them apart no better than one constant does. Hydrogenated silicon came out at a third of the measured value, and a bulk diamond-like carbon at under a tenth. Three carbon films read 0.8 to 1.5 at room temperature, and 0.4 to 0.9 at 100 K.", "cautions": ["Some of these results are doubtful; see the notes after them."], "at_300_k_w_per_m_k": 0.928, "along_x_y_and_z_at_300_k_w_per_m_k": [0.926, 0.921, 0.936], "by_temperature_w_per_m_k": {"100 K": 0.544, "150 K": 0.727, "200 K": 0.83, "250 K": 0.89, "300 K": 0.928, "400 K": 0.969, "500 K": 0.99, "600 K": 1.0}, "notes_on_the_results": {"cautions": ["In this cell, halving or doubling the Gaussian changes the value at 300 K by 15%.", "In this cell, halving or doubling the Gaussian changes the value at 100 K by 20%."]}}, "run_times": ["r²SCAN+rVV10 relaxation, perturbation theory and Allen–Feldman sums in our DFT code (100 atoms): 1,651 s on 16 vCPUs (AMD EPYC)."]}